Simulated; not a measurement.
{"molecule": "AlPhCl2", "what": "The cross section and rate for the ionisation of dichloro(phenyl)aluminium by electrons, with its polarisability, in the gas", "formula": "C6H5AlCl2", "ligands": {"Ph": "phenyl"}, "about": "Each species is calculated as one molecule in vacuum, in its lowest form found. Molecules are chosen to fill series, and some have never been made.", "series": ["The ions of MPhCl2, in the gas", "The ions of AlCl2X, in the gas", "The ions of AlPhX2, in the gas"], "method": {"structure": "The lowest form found of the neutral, a singlet, from starts that the learned potential OrbMol-v2 proposed. It was relaxed in ωB97X-D3(BJ), in PySCF.", "cross_section": "The binary-encounter-Bethe (BEB) model of Kim and Rudd (Phys. Rev. A 50, 3954), a formula with no fitted constant, on the binding and kinetic energies of Hartree–Fock orbitals from PySCF 2.15.1. Those are in def2-TZVP. The level with the largest share (100%) of the orbital that ωB97X-D3(BJ)'s ion lacks is moved to ωB97M-V's vertical ionisation energy, as is any that lies above that, and the others keep Hartree–Fock's energies, which are often too deep. The rates depend strongly on those levels, so they're rougher than the peak. It's the total over all the ions that a collision gives, but leaves out excitation followed by autoionisation. Orbitals of like energies are listed together. Atoms beyond Ne have that basis uncontracted, and SBKJC core potentials, after Huo and Kim (Chem. Phys. Lett. 319, 576). Ionisation from those cores is left out.", "on_G₀W₀'s_levels": "The same sum, on ωB97X-D3(BJ)'s orbitals in that basis, with their binding energies from PySCF's G₀W₀ (density-fitted, by analytic continuation), and with no level moved. Each estimates a band of the photoelectron spectrum, without spin–orbit coupling, though beyond about 20 eV a real band often breaks up into satellites. Levels that DFT puts deeper than 40 eV only keep DFT's energies, and are marked so. A level's make-up is Löwdin's, in the free atoms' orbitals.", "dipole_and_polarisability": "ωB97M-V without its VV10 term, in PySCF, with all electrons in x2c-TZVPPall and diffuse functions. The polarisability is the electronic part alone, from the dipole in small static fields."}, "checks_against_measurements": ["On 13 measured peak cross sections of main-group molecules (etchants, CO2 and halides of Si, Ga, Ge and Sn), BEB on Hartree–Fock's levels is off by a mean of 1.54 Å² (20.6%), and it misses the limits that were set beforehand (20% in values, 50% in their differences, and 85% of those with the right sign). Its mean signed error is -9.8%, and its largest is 3.71 Å². Its differences between related molecules are 38% off, and 10 of the 11 that are clearly not zero have the right sign. On those 13, BEB on G₀W₀'s levels is off by 22.7%, and misses the limits too. On 7 more (alcohols, oxides of nitrogen and C2H2), which are too few to judge, the two are off by 12.5% and 20.6%, or 16.1% and 19.5% with a rough value for SiMe4.", "The rates, and the cross sections away from the peak, aren't checked.", "On 240 measured photoelectron bands up to 20 eV, of 50 small closed-shell molecules with no metal (matched in order), G₀W₀ is off by a mean of 0.24 eV (1.6%) and at most 1.0 eV, which passes the limit of 3% that was set beforehand. On 58 measured first bands of closed shells, many with heavy atoms, G₀W₀ is off by a mean of 0.15 eV (1.3%) and at most 0.5 eV, which passes the limit of 3% that was set beforehand. Radicals' aren't checked.", "On 16 measured polarisabilities (of hydrides, halides, three metallocenes and OsO4), ωB97M-V is off by a mean of 0.31 Å³ (3.6%), which passes the limit of 6% that was set beforehand, as do its trends. It had no case like this one, so this counts as unchecked."], "vertical_ionisation_energy_eV": {"ωB97M-V": 9.46, "PBE0-D3(BJ)": 9.42, "r²SCAN-D4": 9.37, "B2GP-PLYP-D3(BJ)": 9.52, "CCSD(T)": 9.6}, "Hartree–Fock_orbitals_[binding_eV,kinetic_eV,electrons]": [[9.4, 27.8, 2, "moved to the ionisation energy"], [9.6, 26.8, 2], [11.9, 33.5, 2], [12.6, 23.2, 4], [13.2, 21.3, 2], [13.3, 24.1, 2], [13.6, 37.2, 2], [14.1, 23.1, 4], [15.1, 29.4, 2], [16.2, 23.7, 2], [16.2, 32.2, 2], [17.2, 39.2, 2], [17.4, 33.2, 2], [19.3, 25.2, 2], [22.5, 38.8, 4], [27.8, 42.1, 4], [29.5, 14.3, 4], [31.5, 39.0, 2], [306.0, 435.9, 12]], "BEB_cross_section_Å²": {"10 eV": 0.159, "12 eV": 0.836, "15 eV": 2.9, "20 eV": 7.54, "30 eV": 14.1, "50 eV": 19.6, "70 eV": 20.6, "100 eV": 19.9, "200 eV": 15.5, "500 eV": 8.99, "1000 eV": 5.42}, "its_peak": {"eV": 72, "Å²": 20.6}, "BEB_rate_coefficient_for_Maxwellian_electrons_m³_per_s": {"kT = 2 eV": {"value": 5e-16, "with_the_methods'_highest_and_lowest_ionisation_energies": [4.8e-16, 5.2e-16]}, "kT = 3 eV": {"value": 4.1e-15, "with_the_methods'_highest_and_lowest_ionisation_energies": [4e-15, 4.2e-15]}, "kT = 5 eV": {"value": 2.7e-14, "with_the_methods'_highest_and_lowest_ionisation_energies": [2.7e-14, 2.7e-14]}, "kT = 10 eV": {"value": 1.4e-13, "with_the_methods'_highest_and_lowest_ionisation_energies": [1.4e-13, 1.4e-13]}}, "on_G₀W₀'s_levels": {"G₀W₀_levels_[binding_eV,kinetic_eV,electrons,make-up]": [[9.6, 29.5, 4, "97% C 2p"], [10.9, 34.5, 2, "60% C 2p, 22% Cl 3p"], [11.9, 24.2, 2, "97% Cl 3p"], [12.1, 22.9, 2, "99% Cl 3p"], [12.5, 24.5, 2, "78% Cl 3p"], [12.5, 37.8, 2, "68% C 2p, 29% H 1s"], [12.6, 21.1, 2, "86% Cl 3p"], [12.9, 24.7, 2, "93% C 2p"], [13.4, 23.3, 2, "90% Cl 3p"], [13.9, 30.8, 2, "50% C 2p, 25% Cl 3p"], [14.7, 33.0, 2, "71% C 2p, 25% H 1s"], [15.1, 23.7, 2, "45% Cl 3p, 29% C 2p"], [15.2, 39.3, 2, "95% C 2p"], [15.8, 33.1, 2, "35% C 2p, 34% H 1s"], [17.5, 25.3, 2, "62% C 2p, 24% H 1s"], [19.7, 39.4, 4, "52% C 2p, 30% C 2s"], [23.7, 42.9, 4, "60% C 2s, 28% C 2p"], [25.0, 14.4, 4, "84% Cl 3s"], [26.6, 39.5, 2, "71% C 2s"], [280.0, 435.4, 12, "99% C 1s", "DFT's"]], "BEB_cross_section_Å²": {"10 eV": 0.132, "12 eV": 0.888, "15 eV": 3.65, "20 eV": 9.07, "30 eV": 16.5, "50 eV": 22.3, "70 eV": 23.2, "100 eV": 22.2, "200 eV": 17.2, "500 eV": 9.88, "1000 eV": 5.94}, "its_peak": {"eV": 69, "Å²": 23.2}, "BEB_rate_coefficient_for_Maxwellian_electrons_m³_per_s": {"kT = 2 eV": 5.9e-16, "kT = 3 eV": 4.9e-15, "kT = 5 eV": 3.2e-14, "kT = 10 eV": 1.7e-13}, "agreement": "Its first level, at 9.52 eV, is 1% above ωB97M-V's vertical ionisation energy. Its peak is 13% above that on Hartree–Fock's levels, and its rate at kT = 3 eV is 20% above theirs."}, "in_ωB97M-V": {"dipole_moment_D": 2.5, "mean_polarisability_Å³": 18.0}, "atoms_in_ωB97X-D3(BJ)_Å": "Al 0.000 0.000 0.000; C -2.518 0.753 1.229; C -3.901 0.931 1.283; C -4.688 0.601 0.177; C -4.094 0.093 -0.980; C -2.710 -0.083 -1.031; C -1.899 0.243 0.072; H -1.910 1.016 2.101; H -4.368 1.328 2.189; H -5.772 0.741 0.218; H -4.712 -0.166 -1.845; H -2.255 -0.482 -1.944; Cl 0.915 -0.766 -1.710; Cl 1.207 0.498 1.626", "run_times": ["ωB97X-D3(BJ) relaxations of a neutral species, with its vibrations, and its single points in four functionals and with spin–orbit coupling, and its ions at that structure, its Hartree–Fock orbitals and its dipole in small fields, in PySCF (14 atoms): 622 s on 8 vCPUs (Intel Xeon).", "ωB97X-D3(BJ) single points of a neutral and its cation, with the neutral's Hartree–Fock orbitals and G0W0 levels, in PySCF (14 atoms): 167 s on 8 vCPUs (Intel Xeon)."]}